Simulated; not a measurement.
{"material": "amorphous SiO₂/largely crystalline HfO₂ with an oxide layer of 75% W and 25% Ce", "family": "dipole layers between amorphous silica and largely crystalline hafnia", "design": {"dopant": "W", "codopant": "Ce", "share": 25}, "added_cations_1e14_per_cm2": {"Ce": 1.81, "W": 5.44}, "method": "Learned potentials made this structure. NEP89 quenched the two films, and PET-MAD relaxed them, and then, with every mass set to 25 u, melted the middle of the stack at 5000 K, held it at 3200 K for 4.5 ps, cooled it to 1400 K in 9 ps and then to 100 K, and relaxed it. r²SCAN at 500 eV (PAW, Γ point, dipole correction) then relaxed it for up to 12 steps, towards 0.12 eV/Å. Atoms tagged 0 stayed where the potentials put them, and those tagged 2 moved as one body. The undoped stacks' and crystalline oxides' values were calculated beforehand in the DFT code, with the same PAW files. A threshold shift is the vacuum step of a blank, which is the same stack with a layer of HfO₂, less this stack's.", "check_against_measurements": "This method missed its check: for six elements, differences between mean shifts were 0.32 V off, where 0.25 was allowed and predicting no change gives 0.44. That supports a large change's direction, and not its size. The other quantities are unchecked. No measured shift was compared for Ce. No measured shift was compared for W.", "limits": "There is no silicon channel, gate metal or fixed charge, and the layer was put at the interface by hand. The potentials have no explicit long-range electrostatics. PET-MAD's energies favour large dipoles more than r²SCAN's do, so it probably exaggerates differences between layers. The slab's free faces can set its gap. The melt's height is fixed by an assumed volume for each oxide, which the added thickness mostly repeats.", "note": "This is one small glass. Its step scatters from glass to glass by 0.6 to 1.2 V, depending on the layer, so only the mean of many is a prediction. A state's shares are as the DFT code divides it among the atoms, and another division would give other shares.", "zero_of_the_shifts": "The blank only adds HfO₂ to HfO₂, which should shift nothing, yet its vacuum step lies 0.26 ± 0.05 V from that of the stack with no layer, for an unknown cause. So the zero of these shifts is unsure by about that much, and those from the blank were mostly more negative than the measured ones.", "threshold_shift_of_all_cells_V": {"mean": -0.38, "standard_error": 0.066, "cells": 123, "mean_from_the_stack_with_no_layer": -0.108}, "r2SCAN": {"vacuum_step_hafnia_less_silica_eV": -0.886, "slab_gap_eV": 1.706, "highest_filled_state_shares": {"Si": 0.0, "O": 0.93, "Hf": 0.06, "Ce": 0.0, "W": 0.01}, "lowest_empty_state_shares": {"Si": 0.0, "O": 0.04, "Hf": 0.0, "Ce": 0.95, "W": 0.01}, "threshold_shift_V": -0.947, "largest_force_left_eV_per_angstrom": 0.062, "dopants": {"Ce": {"effective_coordination_number": 2.71, "oxygen_bond_angstrom": 1.973, "share_of_its_oxygens_on_Si": 0.0, "share_of_its_oxygens_on_Hf": 0.5}, "W": {"effective_coordination_number": 4.4, "oxygen_bond_angstrom": 1.827, "share_of_its_oxygens_on_Si": 0.14, "share_of_its_oxygens_on_Hf": 0.57}}, "Si_O_Si_bridges": 45, "oxygens_on_one_Si": 6, "O_O_bonds": 0}, "structure_from_the_learned_potentials": {"cell_angstrom": [10.5, 10.5, 31.0], "elements": "Si O O O O Si O Si O O O O O O O O Si O O O O Si Si O Si Si Si Si O O O O O O O O O Si O O O Si Si O O O Si O Si Si Si Si O O Si O O O O O O O Si Si O O Si Si O Si O O Hf O O O Hf O O Hf O Hf Hf Hf O O O Hf Hf Hf O O O O O O O O O O O Hf O Hf Hf O O O Hf Hf O Hf O Hf O O O O O Hf Hf O O O O O Hf O O O O Hf Hf O Hf O O O O O O O Hf Hf O O Ce O O O O O O W O W O O O O O O W O O Ce O O O O W W W O", "tags": "111110011001101000000000011101110111111111001001100110110110101100000001212111111121211212121212122122221121111111212222212221112212211122221222111111111111111111111111111111", "positions_angstrom": [[1.539, 9.551, 11.61], [6.134, 3.646, 11.284], [8.073, 10.354, 12.695], [2.068, 7.996, 11.544], [3.997, 0.212, 10.399], [8.188, 0.898, 7.008], [1.486, 5.811, 5.359], [3.586, 1.071, 11.68], [0.124, 6.317, 12.123], [5.612, 6.841, 7.356], [10.018, 4.666, 8.618], [8.536, 3.407, 10.33], [0.512, 8.483, 19.459], [2.063, 1.444, 7.979], [8.826, 9.11, 10.488], [3.98, 1.221, 6.031], [5.26, 0.381, 6.601], [0.76, 6.857, 7.675], [5.217, 0.581, 8.202], [10.128, 4.132, 6.112], [8.543, 2.496, 7.335], [6.962, 6.324, 8.154], [1.515, 7.2, 6.268], [6.756, 0.891, 6.196], [4.861, 9.972, 9.31], [1.569, 6.451, 11.414], [9.915, 2.674, 10.788], [8.484, 1.329, 13.211], [9.312, 0.175, 6.034], [2.217, 3.38, 13.61], [8.083, 5.456, 11.828], [2.56, 5.274, 11.98], [3.102, 7.544, 6.482], [0.097, 9.531, 12.352], [4.95, 1.428, 12.464], [2.512, 0.093, 12.427], [6.254, 9.416, 9.945], [8.366, 6.039, 15.581], [1.433, 10.214, 10.138], [10.426, 1.725, 9.565], [6.756, 5.44, 9.53], [5.822, 2.784, 12.621], [1.259, 4.335, 6.073], [4.125, 8.691, 8.617], [1.498, 5.986, 9.88], [7.865, 5.227, 7.289], [2.407, 1.551, 6.349], [8.624, 7.819, 12.808], [9.13, 6.286, 12.735], [0.943, 5.465, 8.496], [9.067, 4.085, 7.368], [7.725, 9.163, 9.31], [7.243, 2.355, 13.249], [0.387, 9.993, 7.898], [9.025, 9.2, 12.086], [4.947, 9.83, 16.177], [1.448, 0.438, 5.653], [9.613, 1.854, 12.164], [6.554, 1.426, 20.658], [7.754, 7.709, 8.587], [0.622, 3.645, 11.299], [8.077, 10.421, 8.353], [7.384, 4.514, 10.715], [2.091, 3.706, 12.002], [0.643, 8.482, 5.716], [5.111, 9.277, 6.277], [0.287, 9.986, 6.275], [4.492, 8.036, 7.16], [2.027, 2.975, 5.615], [0.948, 0.635, 8.9], [1.867, 4.512, 7.576], [2.938, 2.522, 11.272], [8.452, 9.727, 24.102], [5.193, 4.184, 16.119], [4.572, 9.72, 25.588], [3.928, 2.716, 21.853], [2.209, 9.689, 20.081], [9.828, 3.539, 19.716], [6.14, 3.282, 18.536], [10.254, 1.768, 18.533], [8.727, 9.772, 21.883], [4.666, 7.942, 21.539], [0.618, 0.966, 25.199], [8.258, 0.497, 16.486], [7.337, 0.978, 23.819], [5.971, 9.553, 21.401], [7.776, 5.188, 19.248], [5.869, 0.973, 25.213], [9.517, 7.94, 18.298], [3.21, 6.211, 24.108], [8.958, 1.05, 20.018], [1.763, 9.713, 25.627], [5.898, 6.333, 21.98], [4.572, 6.215, 25.59], [0.833, 9.615, 21.703], [1.764, 6.211, 25.627], [7.034, 6.807, 15.119], [7.017, 6.227, 25.641], [1.767, 2.712, 25.626], [8.52, 6.262, 21.897], [4.622, 4.471, 23.625], [0.62, 7.964, 25.204], [4.618, 0.968, 23.627], [0.619, 4.464, 25.203], [4.546, 4.622, 21.486], [0.935, 2.538, 22.004], [4.575, 2.723, 25.582], [6.557, 4.296, 21.075], [10.315, 0.902, 21.603], [10.141, 7.901, 21.484], [8.442, 7.857, 20.033], [4.777, 0.88, 21.48], [10.173, 6.011, 18.868], [0.039, 4.198, 21.615], [9.865, 0.978, 23.615], [3.298, 7.941, 20.065], [9.869, 7.972, 23.62], [4.622, 7.963, 23.63], [9.822, 9.727, 25.573], [5.869, 4.473, 25.215], [8.455, 6.227, 24.108], [5.182, 8.382, 13.86], [7.34, 7.975, 23.822], [7.018, 2.725, 25.635], [7.015, 9.725, 25.632], [8.502, 9.657, 18.111], [7.752, 2.994, 20.045], [3.448, 9.737, 21.957], [2.091, 0.964, 23.811], [9.823, 6.222, 25.581], [8.778, 2.87, 21.922], [8.453, 2.728, 24.104], [3.208, 9.714, 24.11], [0.549, 6.212, 21.655], [7.483, 10.039, 20.127], [0.52, 3.316, 17.412], [9.867, 4.475, 23.619], [2.096, 7.962, 23.818], [7.34, 4.48, 23.824], [2.092, 4.463, 23.813], [1.699, 4.372, 20.039], [9.825, 2.723, 25.575], [5.871, 7.971, 25.217], [3.208, 2.715, 24.105], [1.031, 0.893, 19.773], [3.435, 6.205, 22.056], [3.954, 6.749, 18.354], [5.109, 7.333, 16.699], [2.147, 0.47, 15.242], [7.917, 4.594, 16.309], [8.269, 2.2, 17.847], [6.643, 1.791, 15.993], [6.068, 10.273, 18.569], [3.63, 4.166, 14.866], [9.236, 6.969, 16.558], [4.414, 0.045, 17.806], [2.677, 3.308, 16.064], [4.96, 3.764, 13.573], [4.372, 5.176, 19.54], [2.047, 5.715, 17.595], [5.969, 7.399, 19.778], [9.18, 5.634, 14.224], [5.94, 8.365, 15.378], [10.281, 0.672, 16.884], [3.218, 5.807, 14.911], [1.016, 1.84, 15.239], [7.436, 9.47, 15.479], [4.149, 1.673, 17.364], [3.829, 0.488, 19.77], [9.123, 1.256, 14.697], [7.184, 6.206, 20.583], [6.628, 3.355, 16.856], [0.88, 4.767, 18.53], [2.924, 9.459, 18.018]]}, "structure_after_r2SCAN": {"cell_angstrom": [10.5, 10.5, 31.0], "elements": "Si O O O O Si O Si O O O O O O O O Si O O O O Si Si O Si Si Si Si O O O O O O O O O Si O O O Si Si O O O Si O Si Si Si Si O O Si O O O O O O O Si Si O O Si Si O Si O O Hf O O O Hf O O Hf O Hf Hf Hf O O O Hf Hf Hf O O O O O O O O O O O Hf O Hf Hf O O O Hf Hf O Hf O Hf O O O O O Hf Hf O O O O O Hf O O O O Hf Hf O Hf O O O O O O O Hf Hf O O Ce O O O O O O W O W O O O O O O W O O Ce O O O O W W W O", "tags": "111110011001101000000000011101110111111111001001100110110110101100000001212111111121211212121212122122221121111111212222212221112212211122221222111111111111111111111111111111", "positions_angstrom": [[1.517, 9.537, 11.613], [6.11, 3.661, 11.312], [8.039, 10.355, 12.719], [2.002, 7.969, 11.557], [3.995, 0.221, 10.387], [8.188, 0.898, 7.008], [1.486, 5.811, 5.359], [3.571, 1.055, 11.681], [0.087, 6.267, 12.214], [5.612, 6.841, 7.356], [10.018, 4.666, 8.618], [8.518, 3.409, 10.338], [0.221, 8.48, 19.662], [2.063, 1.444, 7.979], [8.816, 9.128, 10.492], [3.98, 1.221, 6.031], [5.26, 0.381, 6.601], [0.76, 6.857, 7.675], [5.217, 0.581, 8.202], [10.128, 4.132, 6.112], [8.543, 2.496, 7.335], [6.962, 6.324, 8.154], [1.515, 7.2, 6.268], [6.756, 0.891, 6.196], [4.861, 9.972, 9.31], [1.511, 6.418, 11.454], [9.881, 2.652, 10.812], [8.429, 1.331, 13.249], [9.312, 0.175, 6.034], [2.15, 3.337, 13.634], [8.064, 5.435, 11.886], [2.518, 5.24, 11.992], [3.102, 7.544, 6.482], [0.07, 9.559, 12.35], [4.932, 1.426, 12.46], [2.518, 0.054, 12.42], [6.252, 9.418, 9.941], [8.143, 6.14, 15.648], [1.432, 10.203, 10.134], [10.413, 1.71, 9.582], [6.776, 5.449, 9.543], [5.776, 2.797, 12.647], [1.259, 4.335, 6.073], [4.125, 8.691, 8.617], [1.437, 5.972, 9.908], [7.865, 5.227, 7.289], [2.407, 1.551, 6.349], [8.592, 7.835, 12.802], [9.079, 6.297, 12.804], [0.943, 5.465, 8.496], [9.067, 4.085, 7.368], [7.724, 9.164, 9.311], [7.193, 2.364, 13.282], [0.387, 9.993, 7.898], [9.001, 9.216, 12.092], [4.669, 9.796, 16.374], [1.448, 0.438, 5.653], [9.556, 1.854, 12.196], [6.246, 1.465, 20.806], [7.754, 7.709, 8.587], [0.587, 3.616, 11.323], [8.077, 10.421, 8.353], [7.372, 4.516, 10.746], [2.05, 3.671, 12.032], [0.643, 8.482, 5.716], [5.111, 9.277, 6.277], [0.287, 9.986, 6.275], [4.492, 8.036, 7.16], [2.027, 2.975, 5.615], [0.948, 0.635, 8.9], [1.867, 4.512, 7.576], [2.905, 2.501, 11.284], [8.131, 9.753, 24.298], [5.068, 4.152, 16.161], [4.25, 9.746, 25.784], [3.613, 2.721, 22.05], [1.921, 9.671, 20.279], [9.625, 3.521, 19.878], [5.993, 3.358, 18.598], [10.007, 1.746, 18.699], [8.432, 9.806, 22.046], [4.372, 7.959, 21.736], [0.296, 0.992, 25.395], [8.112, 0.522, 16.547], [7.016, 1.004, 24.015], [5.678, 9.563, 21.544], [7.642, 5.149, 19.572], [5.548, 0.999, 25.408], [9.231, 7.963, 18.475], [2.888, 6.237, 24.304], [8.663, 1.117, 20.2], [1.442, 9.739, 25.822], [5.594, 6.326, 22.216], [4.251, 6.241, 25.786], [0.548, 9.619, 21.916], [1.443, 6.237, 25.822], [6.8, 6.858, 15.119], [6.696, 6.253, 25.836], [1.446, 2.738, 25.822], [8.18, 6.374, 22.127], [4.301, 4.497, 23.82], [0.299, 7.99, 25.399], [4.297, 0.994, 23.823], [0.298, 4.49, 25.398], [4.184, 4.626, 21.674], [0.616, 2.535, 22.216], [4.254, 2.749, 25.777], [6.193, 4.313, 21.235], [10.029, 0.886, 21.791], [9.811, 7.935, 21.67], [8.147, 7.852, 20.171], [4.484, 0.895, 21.661], [9.977, 5.992, 18.817], [-0.247, 4.205, 21.807], [9.544, 1.004, 23.811], [3.082, 7.967, 20.2], [9.548, 7.998, 23.815], [4.301, 7.989, 23.826], [9.501, 9.753, 25.769], [5.547, 4.499, 25.41], [8.134, 6.253, 24.304], [4.911, 8.47, 14.002], [7.019, 8.001, 24.018], [6.696, 2.75, 25.83], [6.693, 9.751, 25.827], [8.302, 9.756, 18.268], [7.503, 3.035, 20.238], [3.158, 9.735, 22.145], [1.77, 0.989, 24.007], [9.502, 6.248, 25.777], [8.452, 2.968, 22.091], [8.132, 2.754, 24.299], [2.887, 9.74, 24.305], [0.186, 6.239, 21.821], [7.189, 10.1, 20.277], [0.46, 3.229, 17.654], [9.545, 4.501, 23.814], [1.774, 7.988, 24.014], [7.018, 4.506, 24.02], [1.77, 4.489, 24.009], [1.446, 4.438, 20.321], [9.504, 2.749, 25.771], [5.549, 7.997, 25.413], [2.886, 2.741, 24.3], [0.734, 0.861, 19.978], [3.118, 6.24, 22.231], [3.804, 6.727, 18.515], [4.944, 7.296, 16.831], [2.012, 0.424, 15.25], [7.753, 4.681, 16.394], [8.109, 2.229, 17.888], [6.495, 1.794, 16.063], [5.753, 10.235, 18.768], [3.537, 4.158, 14.889], [8.892, 7.116, 16.677], [4.106, 0.042, 17.983], [2.537, 3.365, 16.093], [4.885, 3.748, 13.598], [4.053, 5.135, 19.716], [1.961, 5.59, 17.814], [5.693, 7.323, 19.942], [9.043, 5.741, 14.335], [5.701, 8.398, 15.5], [10.129, 0.694, 17.002], [3.137, 5.806, 14.9], [0.925, 1.816, 15.422], [7.181, 9.514, 15.608], [3.839, 1.672, 17.54], [3.533, 0.49, 19.962], [9.027, 1.248, 14.753], [6.872, 6.176, 20.827], [6.522, 3.371, 16.93], [0.714, 4.732, 18.736], [2.58, 9.522, 18.183]]}, "run_times": ["melt and quench of 2 cells with the learned potential PET-MAD, 64 runs (174 atoms): 2,205 to 5,605 s each on 4 vCPUs (AMD EPYC, Intel Xeon).", "r²SCAN relaxation, 128 runs (174 atoms): 479 to 16,549 s each on 16 vCPUs (AMD EPYC, Intel Xeon).", "HSE06 single point, 4 runs (174 atoms): 662 to 1,140 s each on 16 vCPUs (AMD EPYC, Intel Xeon)."]}